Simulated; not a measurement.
{"formula": "TlAgPdBr5", "space_group": "C2/c", "property": "Bader charges", "method": {"name": "r²SCAN+rVV10, with Bader's analysis of the density", "program": "our DFT code", "known_error": "In our tests on over 100 crystals, our DFT code's and VASP's mean charges of an element differed by 0.01 e in the median, and by about 0.3 e at most, in perchlorates, where our DFT code's match a calculation with all the electrons."}, "notes": ["A Bader charge is not an oxidation state: in a salt it's usually smaller, and in an alloy it also counts how the atoms share the space.", "Our own script averages the atoms' charges, and gives any maximum of the density on a bond between two like atoms of a non-metal or metalloid to those atoms.", "Electrons between the atoms, as in an electride, count as an atom's unless the density has a maximum there.", "The values leave out spin–orbit coupling.", "The remaining notes are on the crystal's structure and ground state.", "r²SCAN+rVV10 puts Cu's and Ag's filled d levels too high, so such a compound's gap is typically 1 to 2 eV too narrow, and can close."], "values": {"mean_charges_e": {"Tl": 0.71, "Ag": 0.56, "Pd": 0.62, "Br": -0.38}, "mean_basin_volumes_Å3": {"Tl": 33.0, "Ag": 20.9, "Pd": 15.6, "Br": 33.2}}, "structure": {"cell": {"a": 9.291, "b": 10.709, "c": 10.753, "beta": 115.24}, "sites": [["Tl", "4e", 0, 0.0897, 0.25], ["Ag", "4e", 0, 0.5035, 0.25], ["Pd", "4c", 0.25, 0.25, 0], ["Br", "4e", 0, 0.776, 0.25], ["Br", "8f", 0.0552, 0.3306, 0.0846], ["Br", "8f", 0.2079, 0.0338, 0.0619]], "relaxed_in": "r²SCAN+rVV10", "starting_structure": "a calculated one from the Alexandria database"}, "ground_state": {"method": "r²SCAN+rVV10", "program": "our DFT code", "energy_above_hull_meV_per_atom": 56, "magnetic_order": "none"}, "notes_on_the_results": {"notes": ["The basins leave out 3% of the cell, where the density is under 0.001 electrons per bohr³."]}, "run_times": {"this_property": ["Our DFT code, r²SCAN+rVV10 single point with Bader charges (16 atoms, 192 k-points): 38 s on 16 vCPUs (Intel Xeon)."]}}